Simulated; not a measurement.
{"formula": "SrGaGe3", "space_group": "P2_1/m", "property": "plasma frequency and Fermi velocity", "method": {"name": "r²SCAN", "program": "The DFT code and BoltzTraP2 26.3.1", "known_error": "In our tests on 28 metals, its plasma frequencies missed the measured ones by 13% in the median and were mostly too high, most of all in the magnets Fe and FeSn, at 1.7 and 2.6 times the measured."}, "notes": ["BoltzTraP2 interpolated the bands from 684 irreducible k-points. The sums over the Fermi surface are at 300 K, without spin–orbit coupling. The plasma frequency is Drude's, unscreened. All electrons are taken to have one mean free path λ, which isn't calculated. Correlations that make electrons heavier are left out."], "values": {"plasma_frequency_eV": 3.25, "rms_fermi_velocity_1e5_m_per_s": 5.65, "resistivity_times_mean_free_path_1e-16_ohm_m2": 28.5, "lowest_plasma_frequency_eV": 2.77, "highest_plasma_frequency_eV": 3.72, "resistivity_times_mean_free_path_along_best_axis_1e-16_ohm_m2": 22.4, "resistivity_times_mean_free_path_along_worst_axis_1e-16_ohm_m2": 37.9}, "structure": {"cell": {"a": 4.445, "b": 8.439, "c": 6.705, "beta": 107.75}, "sites": [["Sr", "2e", 0.0011, 0.25, 0.5001], ["Ga", "2e", 0.2969, 0.25, 0.0938], ["Ge", "2e", 0.7008, 0.25, 0.8949], ["Ge", "4f", 0.4473, 0.0021, 0.3091]], "relaxed_in": "r²SCAN", "starting_structure": "a calculated one from the Alexandria database"}, "ground_state": {"method": "r²SCAN", "program": "dft", "energy_above_hull_meV_per_atom": 103, "magnetic_order": "none"}, "notes_on_the_results": {"notes": ["The plasma frequency is 3.72 eV at 3° from the normal to the bc plane, 3.18 along b and 2.77 at 3° from c, with a root mean square of 3.25. On their own k-mesh, these sums have 0.30 states per eV and atom at the Fermi level.", "The resistivity times λ is 22.4 × 10⁻¹⁶ Ω m² at 3° from the normal to the bc plane, 29.3 along b and 37.9 at 3° from c, with a harmonic mean of 28.5."]}, "run_times": {"this_property": ["r²SCAN single point with band energies, 5 runs (10 atoms, 216 k-points): from 11 s (bands at 103 k-points) to 21 s (bands at 684 k-points) on 16 vCPUs (AMD EPYC), summing to 75 s.", "BoltzTraP2, band interpolation and Boltzmann transport, 3 runs (10 atoms): from 3 s (4 bands, 103 irreducible k-points) to 6 s (5 bands, 684 irreducible k-points) on 4 vCPUs (AMD EPYC), summing to 13 s.", "Together these used 21 vCPU-minutes."]}}